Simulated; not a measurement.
{"formula": "Ca3Ni4Sn2", "space_group": "C2/m", "property": "relaxed structure and formation energy", "method": {"name": "r²SCAN", "program": "dft", "known_error": "On alloys and other crystals with few anions or none in our tests, it missed measured formation enthalpies by 0.05 eV per atom and volumes by 1.5% on average. Its competing phases and elements may have used any of our builds. Put on one zero, their energies agreed within 0.13 meV per atom in nine of ten, but about one magnetic run in fifty ended in another state."}, "notes": ["A learned potential took the relaxation's first steps, and DFT finished it. No distortion of lower symmetry was looked for, except any that an order of spins or orbitals brings, so the crystal may be unstable against one.", "The values with spin–orbit coupling rest on a further run, with no atom moved. All the others leave it out.", "The hull is built from a list of measured and predicted phases of these elements, in the same method. Most of those were relaxed by a learned potential and then loosely by DFT, which in a few left the potential's cell as it was.", "In our tests the cohesive energies of 22 transition metals missed by 0.4 eV per atom on average, and a compound carries its elements' errors in proportion.", "The states at the Fermi level are averaged over about 0.1 eV.", "A label such as Ca1 counts that element's sites, in the structure's order.", "The formation energy is relative to fcc Ca, ferromagnetic fcc Ni and grey Sn.", "Our list of phases has no other structure of this formula, so none was compared.", "r²SCAN puts grey tin, the reference for Sn, about 0.1 eV per atom too far below white tin, the metal (against the real difference in Mehl et al., arXiv:2010.07168). So a metal's formation energy can be about 0.1 eV too high for each Sn atom, as our fit to measured intermetallics also finds, with a wide scatter. That changes its energy above the hull only where elemental Sn is a competing phase."], "structure": {"cell": {"a": 10.337, "b": 4.298, "c": 8.341, "beta": 100.11}, "sites": [["Ca", "2a", 0, 0, 0], ["Ca", "4i", 0.374, 0, 0.6168], ["Ni", "4i", 0.0828, 0, 0.6291], ["Ni", "4i", 0.2554, 0, 0.917], ["Sn", "4i", 0.3226, 0, 0.224]], "relaxed_in": "r²SCAN", "before_relaxation": {"source": "a calculated one from the Alexandria database", "space_group": "C2/m", "cell": {"a": 10.397, "b": 4.319, "c": 8.433, "beta": 99.58}, "sites": [["Ca", "2a", 0, 0, 0], ["Ca", "4i", 0.3739, 0, 0.6168], ["Ni", "4i", 0.0818, 0, 0.6264], ["Ni", "4i", 0.2575, 0, 0.9173], ["Sn", "4i", 0.3223, 0, 0.2241]]}}, "values": {"formation_energy_eV_per_atom": -0.349, "energy_above_hull_meV_per_atom": 73, "cohesive_energy_eV_per_atom": 3.84, "band_gap_eV": 0.0, "states_at_fermi_level_per_eV_per_atom": 0.57, "unenhanced_sommerfeld_coefficient_mJ_per_K2_per_mol_of_atoms": 1.35, "density_g_per_cm3": 5.39, "volume_Å3_per_atom": 20.27, "magnetic_order": "none", "formation_energy_with_spin_orbit_eV_per_atom": -0.35, "band_gap_with_spin_orbit_eV": 0.0, "states_at_fermi_level_with_spin_orbit_per_eV_per_atom": 0.57, "dimensions_of_bonding": 3, "is_polar": false, "nearest_neighbours_Å": {"Ni–Ni": 2.5, "Ni–Sn": 2.51, "Ca–Ni": 2.84}, "neighbours": {"Ca1": "8 Ni (2 at 2.84, 4 at 3.30 and 2 at 3.35 Å, the nearest two 180° apart) and 6 Sn (2 at 3.52 and 4 at 3.56 Å)", "Ca2": "6 Ni (1 at 2.98, 3 at 3.03 and 2 at 3.06 Å), 4 Sn (1 at 3.18, 1 at 3.23 and 2 at 3.39 Å) and 3 Ca (1 at 3.52 and 2 at 3.64 Å)", "Ni1": "2 Ni at 2.50 and 2.73 Å, 2 Sn at 2.58 Å and 6 Ca (3 at 3.03, 2 at 3.06 and 1 at 3.35 Å)", "Ni2": "3 Sn (2 at 2.51 and 1 at 2.53 Å), 3 Ni (2 at 2.57 and 1 at 2.73 Å) and 4 Ca (1 at 2.84, 1 at 2.98 and 2 at 3.30 Å)", "Sn": "5 Ni (2 at 2.51, 1 at 2.53 and 2 at 2.58 Å) and 7 Ca at 3.18 to 3.56 Å [distorted icosahedron]"}, "lowest_mixture_of_other_formulas": [{"formula": "Ni", "share_of_atoms": 0.389}, {"formula": "Ca2Sn", "space_group": "Pnma", "share_of_atoms": 0.333, "formation_energy_eV_per_atom": -0.766, "structure_is_from": "the Materials Project"}, {"formula": "Ca2NiSn2", "space_group": "C2/m", "share_of_atoms": 0.278, "formation_energy_eV_per_atom": -0.602, "structure_is_from": "OQMD"}], "energy_above_that_mixture_meV_per_atom": 73}, "notes_on_the_results": {"notes": ["The relaxed crystal is itself among the listed phases, one from Alexandria.", "No lower state came from starting with parallel or opposed spins."]}, "run_times": {"relaxation_and_ground_state": ["The learned potential PET-OMat, first guess at the structure, which DFT may not use (9 atoms): 8 s on 4 vCPUs (AMD EPYC).", "r²SCAN single point, 2 runs (9 atoms): 16 s (200 k-points, light settings) and 17 s (60 k-points, spin-polarised) on 4 vCPUs (AMD EPYC).", "r²SCAN single point, 9 runs: from 10 s (9 atoms, 200 k-points, spin-polarised, light settings) to 19 s (18 atoms, 100 k-points, spin-polarised, light settings) on 16 vCPUs (AMD EPYC), summing to 1.9 min.", "r²SCAN relaxation (9 atoms, 225 k-points, 5 steps): 12 s on 16 vCPUs (AMD EPYC).", "r²SCAN single point with band energies (9 atoms, 240 k-points, bands at 348 k-points): 25 s on 16 vCPUs (AMD EPYC).", "r²SCAN single point with density of states (9 atoms, 98 k-points, 784-point k-mesh for the density of states): 14 s on 16 vCPUs (AMD EPYC).", "r²SCAN+SOC single point with density of states (9 atoms, 98 k-points, 784-point k-mesh for the density of states): 45 s on 16 vCPUs (AMD EPYC).", "Together these used 59 vCPU-minutes."]}}